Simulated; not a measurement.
{"property": "XPS core-level shifts at a defect", "host": "zinc-blende GaAs", "formula": "GaAs", "space_group": "F-43m", "defect": "N on a site of As next to a vacancy of As", "symbol": "N_As–v_As(+3)", "charge": 3, "series": ["Core-level shifts of N in zinc-blende GaAs", "Core-level shifts of the host's atoms around a guest on a site of As next to a vacancy of As in zinc-blende GaAs"], "method": "Every value is calculated by DFT, and not measured, in the plane-wave PAW program VASP 6.6.1. The cell has 216 sites, on a lattice from r²SCAN in our DFT code, with one mean-value k-point, a cutoff of 410 eV, a finer grid for the density than usual and the PAW files As_GW, Ga_GW and N. The Ga that gets a hole has Ga_d_GW instead, whose d shell is in the valence, both with the hole and without, but not in the relaxation or the table of atoms. The start is the lowest state of this charge in an earlier search of many sites, shapes and spins, in r²SCAN and HSE06. Its relaxation is in the meta-GGA r²SCAN, as a closed shell. That state's bonds, charges and core levels are used to choose at most three atoms, within 5.5 Å of the defect. On that structure, r²SCAN, the screened hybrid HSE06 and the GGA PBEsol give each one's binding energy as the difference of two total energies (ΔSCF), without and with a whole core hole. Its electron leaves the cell, the valence electrons relax, and the atoms and the other core electrons are held. The hole has no spin, and there is no spin–orbit coupling. Such an energy holds a constant of the PAW file, so only its shift is given, from a reference in the same supercell. Our own code aligns each cell with the perfect one by its far atoms' core levels, and takes out the potential of a charged defect's images, as Kumagai and Oba's point charges (Phys. Rev. B 89, 195205) in the crystal's calculated static permittivity. Bader charges are from critic2, with the smooth valence density summed in the whole density's basins, so they can differ from all-electron ones. The warm-ups start from neutral atoms' density, which in a charged cell draws a harmless warning from VASP's mixer (BRMIX).", "definitions": "A positive shift is to a higher binding energy. It's that between two peaks of one sample, with one Fermi level, in the limit of few defects. A defect that moves the Fermi level also moves all the peaks together, which isn't counted. A charged defect's own potential is counted, with no screening by free carriers or by a nearby defect of the other sign. The initial-state part is from the Kohn–Sham core level in the ground state, and the screening part is the rest, which is negative where the electrons screen the hole better than at the reference. The final state is the one that an SCF with a closed shell reached, and there are no satellites, widths or intensities. Few atoms lie beside a dilute defect, so a shift doesn't show that its peak could be seen. A small v is a vacancy.", "lab_check": "This method missed its lab check, whose mark was a mean miss of 25%. On 36 shifts of a host's atom with one or two known bonds changed, r²SCAN's mean miss was 0.63 eV, or 56% of the measured shifts' mean size (59% in HSE06 and 52% in PBEsol). Of the 34 that were measured at 0.3 eV or more, it gave 33 the right sign and 1 almost no shift, but it gave the smaller shift of Si–H in silicon the wrong sign. All are lines of O, C, Si, Ge or As, so no metal's line was checked, and none was measured at a lone defect in a bulk crystal. They are of the same bond at a surface, at an interface or in a film, where its strain, screening and charge differ. Our shift was too large in 13 of the 14 where our defect was charged (mostly O–H), and too small in 15 of the 22 where it was neutral. On 6 shifts between two forms of a guest, mostly in heavily doped or implanted samples, r²SCAN's mean miss was 2.55 eV (89%), with every sign right. Most of that miss is from two shifts in SiO₂ between forms of opposite charge, which it made about 2.5 times too large.", "known_error": "In our tests in r²SCAN, a cell about twice as large moved 35 shifts at 16 charged defects by a mean 0.02 eV (1.5% of their mean size) and at most 0.08, and 12 shifts at 6 neutral ones by a mean 0.04 eV (6%) and at most 0.15, at a deep defect in silicon. A cutoff of 600 eV with harder PAW files for the light elements moved 20 shifts by a mean 0.01 eV (0.7%). Like atoms' core levels in the perfect cells differ by up to 0.04 eV, and mostly by under 0.01, so a shift of under 0.1 eV means little. Searching 61 defects again, with three times the random moves, found a lower state at 7 of their 183 stable charges (4%).", "notes": ["With one k-point, atoms that should be alike beside a deep defect in silicon can differ in their places and shifts, and the most shifted of them is the one given. This host's narrow gap probably gives it the same error.", "This PAW file for As freezes the shallow 3d shell that holds the hole, which can put its shifts off, above all beside O or F. "], "lines": [{"line": "N 1s", "atom": "N1", "which": "the defect's own N", "neighbours_in_r²SCAN": "4 Ga at 1.97 to 2.12 Å", "Bader_charge_in_r²SCAN_e": -1.34, "against": "the line of N_As(0) in the same crystal", "shift_eV": {"r²SCAN": 0.74, "HSE06": 0.76, "PBEsol": 0.7}, "agreement_between_methods": "The three methods agree on the sign. They span 0.06 eV, or 8% of their mean size.", "parts_in_r²SCAN_eV": {"initial_state": 0.75, "screening": -0.01}, "alignment_and_images_included_in_r²SCAN_eV": 0.46, "reference_sites_in_r²SCAN": [{"neighbours": "4 Ga at 2.07 Å", "Bader_charge_e": -1.34}]}, {"line": "Ga 2p", "atom": "Ga2", "which": "the Ga whose bonds the defect changes most, or one of several such, which is on or near a site of its own, 2.0 Å from the nearest part of the defect", "neighbours_in_r²SCAN": "1 N at 1.97 Å and 2 As at 2.45 Å", "Bader_charge_in_r²SCAN_e": 0.87, "against": "the line of Ga in the perfect crystal", "note": "With the hole the lowest empty level lies only 0.13 eV in r²SCAN and 0.06 eV in PBEsol above the highest filled one, at this k-point. So some charge may have fallen towards that hole, or another final state may lie close by, and this shift is less sure.", "shift_eV": {"r²SCAN": 1.49, "HSE06": 1.59, "PBEsol": 1.37}, "agreement_between_methods": "The three methods agree on the sign. They span 0.22 eV, or 15% of their mean size.", "parts_in_r²SCAN_eV": {"initial_state": 1.38, "screening": 0.11}, "alignment_and_images_included_in_r²SCAN_eV": 0.42, "reference_sites_in_r²SCAN": [{"neighbours": "4 As at 2.45 Å", "Bader_charge_e": 0.67}]}, {"line": "As 3d", "atom": "As17", "which": "of the As at and around the defect, the one with the largest initial-state shift, which is on or near a site of its own, 3.9 Å from the nearest part of the defect", "neighbours_in_r²SCAN": "4 Ga at 2.45 to 2.51 Å", "Bader_charge_in_r²SCAN_e": -0.66, "against": "the line of As in the perfect crystal", "shift_eV": {"r²SCAN": 0.78, "HSE06": 0.8, "PBEsol": 0.73}, "agreement_between_methods": "The three methods agree on the sign. They span 0.07 eV, or 9% of their mean size.", "parts_in_r²SCAN_eV": {"initial_state": 0.82, "screening": -0.04}, "alignment_and_images_included_in_r²SCAN_eV": 0.41, "reference_sites_in_r²SCAN": [{"neighbours": "4 Ga at 2.45 Å", "Bader_charge_e": -0.67}]}], "structure_in_r²SCAN": {"shape": "One N lies on a 4-fold site of As, with 4 Ga at 1.97 to 2.12 Å. A 4-fold site of As is empty, 4.13 Å from the N.", "largest_force_eV_per_Å": 0.02, "triplet_above_the_closed_shell_at_this_structure_and_k_point_eV": 0.89, "references": {"N_As(0)": "One N lies on a 4-fold site of As, with 4 Ga at 2.07 Å."}, "primitive_cell_Å": ["2.8340 -2.8341 0.0000", "-2.8340 0.0000 -2.8340", "2.8340 2.8341 0.0000"], "supercell_matrix": [[3, 6, 3], [3, 0, 3], [3, 0, -3]], "nearest_image_Å": 17}, "run_times": ["r²SCAN relaxation in VASP, with core levels and a triplet's single point, 2 runs (215 to 216 atoms): 2,160 to 2,182 s each on 16 vCPUs (AMD EPYC, Intel Xeon).", "r²SCAN relaxation of the perfect cell in VASP, with core levels (216 atoms): 655 s on 16 vCPUs (AMD EPYC).", "r²SCAN single point in VASP, and its Bader charges in critic2, 3 runs (215 to 216 atoms): 976 to 1,592 s each on 16 vCPUs (AMD EPYC, Intel Xeon).", "r²SCAN single points without a core hole and with each, in VASP, from a semilocal warm-up, 5 runs (215 to 216 atoms): 730 to 1,606 s each on 16 vCPUs (AMD EPYC).", "HSE06 single point without a core hole, in VASP, from a semilocal warm-up, 5 runs (215 to 216 atoms): 1,531 to 3,233 s each on 16 vCPUs (AMD EPYC).", "HSE06 single point with a core hole, in VASP, from a semilocal warm-up, 6 runs (215 to 216 atoms): 1,613 to 3,195 s each on 16 vCPUs (AMD EPYC, Intel Xeon).", "PBEsol single points without a core hole and with each, in VASP, from a semilocal warm-up, 5 runs (215 to 216 atoms): 564 to 930 s each on 16 vCPUs (AMD EPYC).", "PBEsol single point without a core hole, in VASP, from a semilocal warm-up (216 atoms): 140 s on 16 vCPUs (Intel Xeon)."]}